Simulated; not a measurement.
{"formula": "BaCa2Y6O12", "space_group": "P-6", "property": "refractive index and optical absorption", "method": {"name": "r²SCAN by independent particles, moved to HSE06's gap, without excitons, local fields, phonons or spin–orbit coupling", "program": "dft", "known_error": "In our tests on 54 crystals with direct gaps over 1.2 eV, it missed the refractive index measured below the gap by 3% on average, while Abbe numbers were about a quarter too high, and absorption near the edge was often only half the measured."}, "notes": ["The remaining notes are on the crystal's structure and ground state.", "The gap in r²SCAN is typically 20 to 30% too narrow, by our tests."], "structure": {"cell": {"a": 10.207, "c": 3.379}, "sites": [["Ba", "1a", 0, 0, 0], ["Ca", "1c", "1/3", "2/3", 0], ["Ca", "1f", "2/3", "1/3", 0.5], ["Y", "3j", 0.0008, 0.3481, 0], ["Y", "3k", 0.3471, 0.3467, 0.5], ["O", "3j", 0.1125, 0.8051, 0], ["O", "3j", 0.5288, 0.3922, 0], ["O", "3k", 0.1315, 0.5261, 0.5], ["O", "3k", 0.2777, 0.0985, 0.5]], "relaxed_in": "r²SCAN", "starting_structure": "a calculated one from the Materials Project"}, "values": {"refractive_index_at_long_wavelengths": 1.92, "electronic_permittivity": 3.7, "refractive_index_at_589_nm": 1.95, "refractive_index_at_589_nm_by_polarisation": {"across c": 1.95, "along c": 1.97}, "birefringence_at_long_wavelengths": 0.024, "birefringence_at_589_nm": 0.026, "abbe_number": 43, "onset_of_direct_absorption_at_1_per_μm_eV": 5.21, "onset_above_band_gap_eV": 0.62, "onset_of_direct_absorption_at_10_per_μm_eV": 6.33, "direct_absorption_at_589_nm_per_μm": 0, "efficiency_of_an_ideal_solar_cell_0.5_μm_thick_by_direct_absorption_percent": 0.0}, "ground_state": {"method": "r²SCAN", "program": "dft", "energy_above_hull_meV_per_atom": 39, "magnetic_order": "none"}, "notes_on_the_results": {"notes": ["Every transition is moved up by 0.98 eV, which makes the least direct gap 4.59 eV, as in HSE06. That is also its band gap.", "The transition across r²SCAN's least direct gap, at Γ, is weak: its Kane energy 2|p|²/m is 0.05 eV, as a mean over polarisations (0.08 across c and 0.00 along c). That is summed over the 2 transitions within about 0.03 eV of the lowest. The first transition at that point whose mean Kane energy is 1 eV or more lies 1.48 eV higher.", "Direct absorption that is under 1 per μm, but can still matter in a thick piece, begins at the least direct gap of 4.59 eV.", "Some polarisation reaches 1 per μm at 5.14 eV, and each has done so by 5.21 eV. But they don't all reach it at once until 5.62 eV. By axis, it is first reached at 5.14 eV across c and 5.20 eV along c.", "Up to 12 eV, the mean ε₂, smoothed, has peaks of 5.3 at 7.6 eV and 5.4 at 9.6 eV.", "The onsets share the error of HSE06's gap. In our tests on crystals other than halides to which it gave 4 to 6 eV, HSE06 missed 14 measured band gaps by 0.4 eV on average, nearly always too narrow, and 28 edges of absorption by as much, either way."]}, "run_times": {"this_property": ["HSE06 single point with band energies (21 atoms, 24 k-points, bands at 2 k-points): 27 s on 16 vCPUs (AMD EPYC).", "r²SCAN single point with independent-particle optics, 2 runs (21 atoms, 72 k-points): 25 s (1 k-point for the optics, 82 empty bands) and 9.0 min (110 empty bands) on 4 vCPUs (AMD EPYC).", "Together these used 45 vCPU-minutes."]}}